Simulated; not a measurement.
{"formula": "K2CeI4Cl2", "space_group": "C2/m", "property": "band gap", "method": {"name": "HSE06, without phonons or spin–orbit coupling, but for the values that name the coupling", "program": "dft", "known_error": "In our three tests on gaps that end in an empty f level, HSE06 without spin–orbit coupling lay 0 to 1.1 eV above the measured optical gap."}, "notes": ["The change that spin–orbit coupling makes to the gap is from HSE06 made self-consistent with it.", "Coordinates of k are in the reciprocal axes of the conventional cell."], "caution": "The crystal's structure or ground state is in some doubt; see the notes after the results.", "structure": {"cell": {"a": 13.133, "b": 8.216, "c": 8.153, "beta": 128.32}, "sites": [["K", "4i", 0.2502, 0, 0.7841], ["Ce", "2a", 0, 0, 0], ["I", "8j", 0.0442, 0.258, 0.301], ["Cl", "4i", 0.2448, 0, 0.1652]], "relaxed_in": "r²SCAN+rVV10", "starting_structure": "a calculated one from the Alexandria database"}, "values": {"band_gap_eV": 1.74, "gap_type": "indirect", "valence_top_at": "Γ", "conduction_bottom_at": "zone-boundary point k = (0.5, 0.5, 0)", "least_direct_gap_eV": 1.89, "least_direct_gap_at": "Γ", "band_gap_with_spin_orbit_eV": 1.59, "least_direct_gap_with_spin_orbit_eV": 1.72}, "ground_state": {"method": "r²SCAN+rVV10", "program": "dft", "energy_above_hull_meV_per_atom": 77, "band_gap_eV": 0.84, "band_gap_with_spin_orbit_eV": 0.78, "magnetic_order": "none"}, "notes_on_the_results": {"notes": ["The remaining notes are on the crystal's structure and ground state.", "The crystal's relaxation moved far from the starting structure."]}, "run_times": {"this_property": ["HSE06 single point with band energies (9 atoms, 48 k-points, bands at 3 k-points): 3.4 min on 16 vCPUs (Intel Xeon).", "HSE06 single point (9 atoms, 16 k-points): 37 s on 16 vCPUs (Intel Xeon).", "HSE06+SOC single point (9 atoms, 16 k-points): 4.5 min on 16 vCPUs (Intel Xeon).", "Together these used 2.3 vCPU-hours."]}}